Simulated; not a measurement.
{"formula": "Rb3K2AgF6", "space_group": "C2/m", "property": "effective masses", "method": {"name": "r²SCAN without spin–orbit coupling or phonons, as the bare bands' conductivity masses, averaged over each edge's carriers at 300 K", "program": "The DFT code and BoltzTraP2 26.3.1", "known_error": "We have no test on bands as narrow as its holes', whose masses depend strongly on the functional, and whose real carriers often hop as small polarons, while in our tests the electrons' masses of 12 semiconductors were 8% off HSE06's."}, "notes": ["A carrier's mass is the harmonic mean over directions.", "The distance to the next band is the least at one k-point, among the states within 0.1 eV of the edge.", "Values are capped at 50 mₑ. A heavier mass is only rough, and the interpolation's noise can make it far too light.", "Coordinates of k are in the reciprocal axes of the conventional cell.", "The remaining notes are on the crystal's structure and ground state.", "r²SCAN puts Cu's and Ag's filled d levels too high, so such a compound's gap is typically 1 to 2 eV too narrow, and can close."], "structure": {"cell": {"a": 6.611, "b": 11.458, "c": 6.592, "beta": 109.51}, "sites": [["Rb", "2a", 0, 0, 0], ["Rb", "4g", 0, 0.3345, 0], ["K", "4h", 0, 0.167, 0.5], ["Ag", "2d", 0, 0.5, 0.5], ["F", "4i", 0.2541, 0, 0.7271], ["F", "8j", 0.2377, 0.3388, 0.7292]], "relaxed_in": "r²SCAN", "starting_structure": "a calculated one from the Alexandria database"}, "values": {"electron_mass_mₑ": 0.61, "electron_masses_by_direction_mₑ": {"at 5° from c": 0.59, "at 5° from the normal to the bc plane": 0.61, "along b": 0.62}, "electron_density_of_states_mass_mₑ": 0.6, "effective_density_of_conduction_states_at_300_K_per_cm3": 1.2e+19, "conduction_bottom_at": "Γ", "distance_to_the_next_conduction_band_eV": 2.8, "hole_mass_mₑ": 31, "hole_masses_by_direction_mₑ": {"along [10−1]": 11, "along [101]": "over 50", "along b": "over 50"}, "hole_density_of_states_mass_mₑ": 30, "effective_density_of_valence_states_at_300_K_per_cm3": 4.2e+21, "valence_top_at": "zone-boundary point k = (0, 1, 0.5)", "distance_to_the_next_valence_band_eV": 0.0}, "ground_state": {"method": "r²SCAN", "program": "dft", "energy_above_hull_meV_per_atom": 31, "magnetic_order": "none"}, "notes_on_the_results": {"notes": ["Holes, whose edge lies at the zone-boundary point k = (0, 1, 0.5): 10.8 mₑ along [10−1], 310 along [101] and 460 along b, with a harmonic mean of 30.6. Their density-of-states mass, with all bands and valleys, is 30.3 mₑ. At the edge's own wavevector, the next band lies 0.07 eV lower. Among the states within 0.1 eV of the edge, that vertical distance falls to zero."]}, "run_times": {"this_property": ["r²SCAN single point with band energies, 5 runs (12 atoms, 36 k-points): from 6 s (bands at 136 k-points) to 13 s (bands at 320 k-points) on 16 vCPUs (Intel Xeon), summing to 48 s.", "BoltzTraP2, band interpolation and Boltzmann transport (12 atoms, 3 bands, 471 irreducible k-points): 7 s on 4 vCPUs (Intel Xeon).", "Together these used 13 vCPU-minutes."]}}